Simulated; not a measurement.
{"formula": "Na6CoSe4", "space_group": "P6_3mc", "property": "surface energy and band edges", "of": {"face": "(1 0 -1 0)", "termination": "Na, with 2 Na at 0.72 Å beneath it as cut"}, "method": {"name": "r²SCAN on a slab, with HSE06 for the band edges that are marked so", "program": "dft", "known_error": "Magnets with a gap are untested, and on ten faces of other crystals ionisation energies were on average 0.8 eV too low in r²SCAN and 0.4 eV off in HSE06, and up to 1.7 and 1.1 too low."}, "notes": ["The slab was started in the crystal's magnetic order, and no other was tried at the face.", "The band edges are the crystal's own, and leave out the face's states in the gap.", "The moments are sizes, for each element's outermost atoms, however deep those lie. Each is within a sphere whose radius is about 0.4 of its atom's shortest bond, so a change in that bond at the face changes the value by that alone.", "The cut breaks 15.1 Na–Se (2.85 to 3.53 Å) bonds per nm², for the two new faces together.", "The slab's atoms weren't shaken in DFT, so any distortion that orders the orbitals at the face may have been missed. In our tests with a U on six faces whose ions have a choice of orbitals, shaking lowered two surface energies, by 12 and 23%.", "The slab is bare and stoichiometric. A learned potential (PET-OMat) chose its cut and starting positions, from which r²SCAN relaxed it, with its middle held. A reconstruction may have been missed.", "The remaining notes are on the crystal's structure and ground state.", "r²SCAN can choose the wrong magnetic order, or give one to a crystal that really has none."], "caution": "Some of these results are doubtful; see the notes after them.", "values": {"surface_energy_J_per_m2": 0.33, "ionisation_energy_eV": 3.48, "electron_affinity_eV": 1.73, "ionisation_energy_hse06_eV": 4.22, "electron_affinity_hse06_eV": 1.38, "gap_at_face_eV": 1.64, "filled_surface_states_above_valence_top_eV": 0.1, "tensile_surface_stress_averaged_over_directions_N_per_m": -0.2, "outer_atoms_move_out_from_slab_middle_A": {"Na": -0.3}, "moment_within_spheres_of_topmost_atoms_μB": {"Co": 2.39}, "their_moment_within_spheres_in_the_crystal_μB": {"Co": 2.38}}, "structure": {"cell": {"a": 9.256, "c": 7.134}, "sites": [["Na", "6c", 0.1482, 0.8518, 0], ["Na", "6c", 0.471, 0.529, 0.3265], ["Co", "2b", "1/3", "2/3", 0.71], ["Se", "2b", "1/3", "2/3", 0.0527], ["Se", "6c", 0.1884, 0.8116, 0.6021]], "relaxed_in": "r²SCAN", "starting_structure": "a calculated one from the Materials Project", "slab": {"atoms": 66, "thickness_A": 24.0, "surface_cell": {"a": 7.13, "b": 9.26, "gamma": 90.0}}}, "ground_state": {"method": "r²SCAN", "program": "dft", "energy_above_hull_meV_per_atom": 0, "magnetic_order": "antiferromagnetic"}, "notes_on_the_results": {"notes": ["Those differ slightly, which adds to the error of any difference between the runs, and can by itself fail a check.", "The remaining notes are on the crystal's structure and ground state.", "Without a U, the gap in r²SCAN of a compound with moments on an open d shell can be several times too narrow."]}, "run_times": {"this_property": ["The learned potential PET-OMat, first guess at the structure, which DFT may not use (22 atoms): 10 s on 4 vCPUs (AMD EPYC).", "The learned potential PET-OMat, screening and relaxations of candidate slabs, 5 runs: from 93 s (at most 96 atoms, 1 face) to 5.7 min (at most 96 atoms, 10 faces) on 16 vCPUs (AMD EPYC), summing to 16 min.", "r²SCAN relaxation in a fixed cell, 9 runs (spin-polarised, cell with vacuum): from 78 s (44 atoms, 16 k-points, 2 steps) to 14 min (132 atoms, 4 k-points, 5 steps) on 16 vCPUs, summing to 41 min.", "r²SCAN single point, 22 runs (spin-polarised): from 17 s (44 atoms, 4 k-points, cell with vacuum) to 26 min (132 atoms, 6 k-points, cell with vacuum) on 16 vCPUs, summing to 1.9 h.", "r²SCAN single point, 4 runs (22 atoms, spin-polarised): from 51 s (3×3×3 k-mesh) to 2.0 min (45 k-points) on 4 vCPUs (Intel Xeon), summing to 4.9 min.", "r²SCAN single point, 2 runs (132 atoms, spin-polarised, cell with vacuum): 13 min (20 k-points) and 54 min (24 k-points) on 32 vCPUs.", "r²SCAN single point with band energies, 4 runs (spin-polarised, cell with vacuum): from 1.9 min (66 atoms, 9 k-points, bands at 14 k-points) to 47 min (132 atoms, 6 k-points, bands at 14 k-points) on 16 vCPUs, summing to 84 min.", "r²SCAN single point with band energies (22 atoms, 3×3×3 k-mesh, bands at 1 k-point, spin-polarised): 36 s on 4 vCPUs (Intel Xeon).", "HSE06 single point with band energies (22 atoms, 3×3×3 k-mesh, bands at 3 k-points, spin-polarised): 3.1 min on 32 vCPUs (Intel Xeon).", "HSE06 single point, 2 runs (spin-polarised, cell with vacuum): 2.0 min (44 atoms, 4 k-points) and 9.6 min (66 atoms, 2 k-points) on 16 vCPUs.", "HSE06 single point (88 atoms, 2 k-points, spin-polarised, cell with vacuum): 12 min on 32 vCPUs (Intel Xeon).", "r²SCAN single point, 2 runs (66 atoms, spin-polarised, cell with vacuum): 12 min (9 k-points) and 22 min (36 k-points) on 16 vCPUs.", "Together these used 124 vCPU-hours.", "These runs were for 6 cuts of its faces together."]}}